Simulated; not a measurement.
{"title": "Cl* + H* → HCl(g), at neighbouring atoms of two dimers in one row (Si–Cl and Si–H) on Si(001)-2×1, with one C atom just under the site", "sort": "recombinative desorption", "process": "epitaxy on Si from the vapour, or its doping, pretreatment or contamination", "equation": "Cl* + H* → HCl(g)", "surface": "Si(001)-2×1, with one C atom just under the site: rows of dimers, eight to a cell. It is clean but for the reacting site. The site is neighbouring atoms of two dimers in one row (Si and Si), of which the first bears Cl and the second H. In the equation, * marks a group on the surface.", "series": [{"series": "recombinative desorption, as a guest atom changes (reaction: Cl* + H* → HCl(g); crystal: Si; face: (001)-2×1; cover of the other sites: none; at neighbouring atoms of two dimers in one row (Si–Cl and Si–H))", "what_changes": "a guest atom", "here": "with one C atom just under the site"}, {"series": "recombinative desorption, as the reaction changes (crystal: Si; face: (001)-2×1; cover of the other sites: none; site: neighbouring atoms of two dimers in one row; a guest atom: with one C atom just under the site)", "what_changes": "the reaction", "here": "Cl* + H* → HCl(g), at neighbouring atoms of two dimers in one row (Si–Cl and Si–H)"}, {"series": "recombinative desorption, as the site changes (reaction: Cl* + H* → HCl(g); crystal: Si; face: (001)-2×1; cover of the other sites: none; a guest atom: with one C atom just under the site)", "what_changes": "the site", "here": "at neighbouring atoms of two dimers in one row (Si–Cl and Si–H)"}, {"series": "recombinative desorption, as the cover of the other sites changes (reaction: Cl* + H* → HCl(g); crystal: Si; face: (001)-2×1; a guest atom: with one C atom just under the site; at neighbouring atoms of two dimers in one row (Si–Cl and Si–H))", "what_changes": "the cover of the other sites", "here": "none"}], "method": {"slab": "The slab has 7 atomic layers, and was built at the bulk's r²SCAN+rVV10 lattice constants. Its lowest two layers are held, as is the underside's ending of H. The top's reconstruction and cover were chosen, and weren't tested against others. For this record DFT relaxed all but the 64 held atoms of the slab's 146 (Si₁₁₁CH₃₃Cl), in a periodic cell of 15.37 by 15.37 Å at 90° (2.36 nm²) that is 22.5 Å high.", "dft": "Plane-wave PAW DFT in our DFT code, with a cutoff of 510 eV (around which the plane waves fade out), the single k-point (0.25, 0.25), Gaussian smearing of 0.02 eV and a dipole correction. Each gas is one molecule in a box, at the same cutoff. Structures were converged on r²SCAN+rVV10's own forces, to 0.03 eV/Å unless a doubt says otherwise, by our optimiser, in which a learned potential only chooses the next point. Each energy is then a single point with a search for lower electronic states, magnetic ones included. The values in HSE06-D3(BJ), rev-vdW-DF2 and RPBE are such single points on r²SCAN+rVV10's structures, and not those methods' own minima or saddles. RPBE has no dispersion term, so can put a state that dispersion binds, as it does a large adsorbed molecule, far too high.", "search": "Paths were searched with the potential PET-MAD (PET-MAD-S 1.6, learned from r²SCAN without spin), with D3(BJ) added. From 1 choice of reacting atoms it relaxed 80 poses with the bonds half made, tried to climb from 2 of them to saddles, and drove the bonds from 10 other starts, and found 10 paths, repeats included. One of the lowest paths was then tried in DFT. Each saddle has a negative curvature in DFT, and was followed down on both sides. A lower path, or another reaction altogether, may exist.", "zero_point_terms": "They are harmonic, from the vibrations of 9 atoms at and around the reacting bonds, with all the others held. Each is for r²SCAN+rVV10's own states, and needn't suit a method whose value is between others."}, "known_errors": ["This sort of step missed our check against measurements. Against 6 measured barriers to the desorption of H₂ from Si, Ge and diamond, and of HCl and HBr from Ge, with zero-point terms added and the lowest of our mechanisms for each, r²SCAN+rVV10 was off by 0.33 eV on average (15% of their mean size), and too high in 4. On the same structures the error was 0.34 eV (15%) in HSE06-D3(BJ), 0.43 eV (19%) in rev-vdW-DF2, 0.49 eV (21%) in RPBE. Of 8 differences over 0.3 eV between those cases, r²SCAN+rVV10 had the right sign in 8, and was off by 0.63 eV (39%) on average. Most of the references rest on desorption peaks with an assumed prefactor, and are uncertain by about 15%. The largest misses, on diamond, are each for one mechanism. ", "In 94 random steps of this kind, a second search with two to four times the tries found a path more than 0.1 eV lower, or one with no barrier, in 6, where barriers averaged 1.0 eV. Six slower ones hadn't ended, and neither search can find a mechanism that wasn't among its routes.", "On our structures, mostly of non-metals, VASP's single points repeated 133 of r²SCAN+rVV10's barriers to 0.008 eV on average (1% of their mean size), and 159 reaction energies to 0.012 eV (1%). A finer k-mesh moved such values by under 0.01 eV on average (under 1%), and by 0.17 eV at most.", "Energies are electronic ones, extrapolated to no smearing, with no zero-point, thermal or entropy terms and no spin–orbit coupling. They hold for this slab and coverage, and the slab's size wasn't varied for this case."], "doubts": ["Some of these results are doubtful; see the notes after them."], "reacting_bonds": {"site_and_mechanism": "the two groups join and leave", "bonds_to_form": ["Cl146–H145"], "bonds_to_break": ["Si15–H145"], "bonds_free_to_break_or_stay": ["Si11–Cl146"]}, "outcome": "One saddle was found on the path. The path's largest rise is from the surface before the step to the products apart.", "values": [{"quantity": "barrier", "definition": "The energy of the saddle less that of the surface before the step.", "eV": {"r²SCAN+rVV10": 2.84, "HSE06-D3(BJ)": 2.76, "rev-vdW-DF2": 2.41, "RPBE": 2.46}, "agreement": "The slab's 3 methods with dispersion span 0.43 eV, or 15% of r²SCAN+rVV10's value.", "zero_point_term_to_add_eV": {"r²SCAN+rVV10": -0.1}}, {"quantity": "largest rise", "definition": "Each method's own largest rise from one state to a later one, between the reactants and the products, among the states that it calculated. In r²SCAN+rVV10 it's from the surface before the step to the products apart.", "eV": {"r²SCAN+rVV10": 3.15, "HSE06-D3(BJ)": 3.12, "rev-vdW-DF2": 2.85, "RPBE": 2.55}, "agreement": "The slab's 3 methods with dispersion span 0.30 eV, or 10% of r²SCAN+rVV10's value.", "zero_point_term_to_add_eV": {"r²SCAN+rVV10": -0.09}}, {"quantity": "reaction energy", "definition": "The energy of the products apart less that of the surface before the step. It's negative where the step releases energy. The surface after is the lowest of 3 relaxed forms.", "eV": {"r²SCAN+rVV10": 3.15, "HSE06-D3(BJ)": 3.12, "rev-vdW-DF2": 2.85, "RPBE": 2.5}, "agreement": "The slab's 3 methods with dispersion agree on the sign, and span 0.30 eV, or 10% of r²SCAN+rVV10's value. RPBE, without dispersion, has the same sign as r²SCAN+rVV10.", "zero_point_term_to_add_eV": {"r²SCAN+rVV10": -0.09}}, {"quantity": "reaction energy before anything leaves", "definition": "The energy of the path's end less that of the surface before the step.", "eV": {"r²SCAN+rVV10": 2.85, "HSE06-D3(BJ)": 2.75, "rev-vdW-DF2": 2.56, "RPBE": 2.55}, "agreement": "The slab's 3 methods with dispersion agree on the sign, and span 0.29 eV, or 10% of r²SCAN+rVV10's value. RPBE, without dispersion, has the same sign as r²SCAN+rVV10.", "zero_point_term_to_add_eV": {"r²SCAN+rVV10": -0.07}}, {"quantity": "desorption energy of what leaves", "definition": "The energy of the products apart less that of the path's end. It includes the surface's relaxation afterwards, and no barrier to it was searched for.", "eV": {"r²SCAN+rVV10": 0.3, "HSE06-D3(BJ)": 0.36, "rev-vdW-DF2": 0.29, "RPBE": -0.04}, "agreement": "The slab's 3 methods with dispersion agree on the sign, and span 0.07 eV, or 23% of r²SCAN+rVV10's value. RPBE, without dispersion, has the opposite sign to r²SCAN+rVV10.", "zero_point_term_to_add_eV": {"r²SCAN+rVV10": -0.02}}], "rate_constants": {"about": "log₁₀ of rates in s⁻¹ over one saddle at one site, by harmonic transition-state theory. Each takes its method's energies, and r²SCAN+rVV10's quantum vibrations of the atoms that the zero-point terms cover, with those under 50 cm⁻¹ raised to that. The spread is that of the methods with dispersion. It isn't the whole error, since tunnelling, other paths, anharmonic motion and the other atoms' entropy are left out. None is given where a barrier is too low for the theory, or from a molecule that the method binds by under 3kT. They haven't been checked against measurements, and aren't rates of growth or etching.", "tables": [{"of": "From the surface before the step over the saddle. The products lie above this saddle, so the whole step can be far slower.", "rates": [{"celsius": 400, "log10_per_second": {"r²SCAN+rVV10": -7.4, "HSE06-D3(BJ)": -6.8, "rev-vdW-DF2": -4.2, "RPBE": -4.6}, "spread_in_decades": 3.2}, {"celsius": 600, "log10_per_second": {"r²SCAN+rVV10": -2.6, "HSE06-D3(BJ)": -2.2, "rev-vdW-DF2": -0.1, "RPBE": -0.4}, "spread_in_decades": 2.5}, {"celsius": 800, "log10_per_second": {"r²SCAN+rVV10": 0.4, "HSE06-D3(BJ)": 0.8, "rev-vdW-DF2": 2.4, "RPBE": 2.1}, "spread_in_decades": 2.0}, {"celsius": 1000, "log10_per_second": {"r²SCAN+rVV10": 2.4, "HSE06-D3(BJ)": 2.8, "rev-vdW-DF2": 4.1, "RPBE": 3.9}, "spread_in_decades": 1.7}]}]}, "notes": ["Where two minima follow each other on the path, the saddle between them wasn't located. They can differ in conformation or in bonding.", "HSE06-D3(BJ)'s values are less sure, since the program warned of the surface before the step, the saddle, the path's end and the surface after the step (dispersion reference change)."], "states": {"about": "All of these are r²SCAN+rVV10's, unless a key names another method. An atom's number is its place in the cell, and a bonded neighbour is any atom within about 1.3 times the sum of the covalent radii, which at a saddle can be a mere contact. Energies count from the surface before the step, with any arriving gas far away. An imaginary wavenumber is from DFT's curvature along a direction that the optimiser's model gave, so its size is a lower limit. Stiff vibrations are the harmonic ones above 1300 cm⁻¹, of the atoms around the reacting bonds alone. Bader's charges are left out where their basins were doubtful, and on a slab with covalent bonds between like atoms, where their signs can mislead. Löwdin's are on another scale, and are too positive by the electrons that their orbitals miss, as their mean shows. Atoms' moments are Hirshfeld's. A slab's gap and edges are those of the whole thin slab at its k-points, surface states and underside included, so they aren't the material's own. Those points omit Γ, so they can overstate even the slab's gap, and serve only to compare states. Where a molecule has no bound empty level, its LUMO is a state of its box. The dipole is the whole cell's, and is positive where its positive end is on top.", "in_order": [{"state": "the surface before the step", "is": "a minimum", "energy_eV": 0.0, "lengths_Å": {"Cl146–H145": 4.5, "Si15–H145": 1.49, "Si11–Cl146": 2.08}, "stiff_vibrations_per_cm": [2167], "bonded_neighbours_Å": {"Si11": "C23 1.95, Cl146 2.08, Si27 2.41, Si12 2.41", "Si15": "H145 1.49, Si16 2.40, Si27 2.40, Si31 2.41", "H145": "Si15 1.49", "Cl146": "Si11 2.08"}, "loewdin_charges_e": {"Si11": 0.62, "Si15": 0.17, "H145": -0.03, "Cl146": -0.24, "mean of all atoms": 0.04}, "moments_muB": {"cell": 0.0, "Si16": -0.56, "Si12": 0.53}, "gap_eV": {"r²SCAN+rVV10": 0.56, "HSE06-D3(BJ)": 0.91}, "band_edges_from_the_vacuum_eV": {"r²SCAN+rVV10": {"highest_filled": -5.25, "lowest_empty": -4.69}, "HSE06-D3(BJ)": {"highest_filled": -5.4, "lowest_empty": -4.49}}, "dipole_e_Å": -0.33}, {"state": "the path's start", "is": "a minimum", "energy_eV": 0.0, "lengths_Å": {"Cl146–H145": 4.51, "Si15–H145": 1.49, "Si11–Cl146": 2.08}}, {"state": "the saddle", "is": "a saddle", "energy_eV": 2.84, "lengths_Å": {"Cl146–H145": 1.44, "Si15–H145": 2.19, "Si11–Cl146": 2.51}, "angles_deg": {"Si15–H145–Cl146": 163, "Si11–Cl146–H145": 88}, "imaginary_wavenumber_per_cm": 242, "bonded_neighbours_Å": {"Si11": "C23 1.96, Si27 2.38, Si12 2.40, Cl146 2.51", "Si15": "Si16 2.34, Si27 2.39, Si31 2.46", "H145": "Cl146 1.44", "Cl146": "H145 1.44, Si11 2.51"}, "loewdin_charges_e": {"Si11": 0.52, "Si15": -0.18, "H145": 0.19, "Cl146": -0.08, "mean of all atoms": 0.04}, "gap_eV": {"r²SCAN+rVV10": 0.46, "HSE06-D3(BJ)": 0.81}, "dipole_e_Å": -0.29}, {"state": "intermediate 1", "is": "a minimum", "energy_eV": 2.76, "lengths_Å": {"Cl146–H145": 1.29, "Si15–H145": 3.51, "Si11–Cl146": 2.76}}, {"state": "the path's end", "is": "a minimum", "energy_eV": 2.85, "lengths_Å": {"Cl146–H145": 1.29, "Si15–H145": 3.97, "Si11–Cl146": 5.89}, "stiff_vibrations_per_cm": [2878], "bonded_neighbours_Å": {"Si11": "C23 1.96, Si12 2.33, Si27 2.38", "Si15": "Si16 2.32, Si27 2.36, Si31 2.37", "H145": "Cl146 1.29", "Cl146": "H145 1.29"}, "loewdin_charges_e": {"Si11": 0.29, "Si15": 0.22, "H145": 0.27, "Cl146": -0.16, "mean of all atoms": 0.04}, "moments_muB": {"cell": 0.0, "Si11": -0.47, "Si12": 0.42}, "gap_eV": {"r²SCAN+rVV10": 0.47, "HSE06-D3(BJ)": 0.76}, "dipole_e_Å": -0.28}, {"state": "the surface after the step", "is": "a minimum", "bonded_neighbours_Å": {"Si11": "C23 1.96, Si12 2.33, Si27 2.38", "Si15": "Si16 2.32, Si27 2.36, Si31 2.37"}, "loewdin_charges_e": {"Si11": 0.29, "Si15": 0.2, "mean of all atoms": 0.04}, "moments_muB": {"cell": 0.0, "Si11": -0.47, "Si12": 0.43}, "gap_eV": {"r²SCAN+rVV10": 0.47, "HSE06-D3(BJ)": 0.76}, "band_edges_from_the_vacuum_eV": {"r²SCAN+rVV10": {"highest_filled": -5.15, "lowest_empty": -4.68}, "HSE06-D3(BJ)": {"highest_filled": -5.25, "lowest_empty": -4.49}}, "dipole_e_Å": -0.29}, {"state": "the leaving gas", "is": "a molecule of HCl", "lengths_Å": {"Cl146–H145": 1.28}, "stiff_vibrations_per_cm": [2975], "bonded_neighbours_Å": {"H145": "Cl146 1.28", "Cl146": "H145 1.28"}, "loewdin_charges_e": {"H145": 0.28, "Cl146": -0.19, "mean of all atoms": 0.05}, "homo_lumo_gap_eV": {"r²SCAN+rVV10": 7.77, "HSE06-D3(BJ)": 8.29}}]}, "structures": {"about": "Positions in Å of the reacting groups and the atoms that hold them, with the vacuum along +z. The slab is periodic in its plane, so two bonded atoms may be printed a cell apart. The minima and saddles are r²SCAN+rVV10's.", "the path's start": "Si11 8.30 7.31 14.57; Si12 10.68 7.59 14.83; Si15 8.31 11.45 14.98; Si16 10.71 11.50 14.95; C23 7.91 5.76 13.46; Si27 7.73 9.49 13.72; Si31 7.77 13.49 13.82; H145 7.80 11.45 16.38; Cl146 7.33 6.97 16.39", "the saddle": "Si11 8.51 7.47 14.38; Si12 10.77 7.59 15.19; Si15 8.21 11.32 15.14; Si16 10.47 11.40 14.53; C23 7.90 5.81 13.54; Si27 7.80 9.58 13.54; Si31 7.75 13.39 13.89; H145 7.65 9.49 16.20; Cl146 7.35 8.11 16.51", "the path's end": "Si11 8.38 7.33 14.51; Si12 10.68 7.61 14.70; Si15 8.64 11.49 14.56; Si16 10.86 11.51 15.24; C23 7.90 5.73 13.47; Si27 7.72 9.48 13.73; Si31 7.78 13.55 13.79; H145 5.86 13.37 16.67; Cl146 5.75 12.09 16.74"}, "notes_on_the_results": {"doubts": ["A further relaxation, which began with an unpaired electron on each lone dangling bond, lowered the surface before the step by 0.18 eV in r²SCAN+rVV10, and the values use that form. The way to it wasn't calculated, and any other state with two such bonds may be too high by about as much.", "In at least one state a bare dimer is flat, with opposed spins, where the clean face's are buckled. "]}, "run_times": ["relaxations with the learned potential PET-MAD and D3(BJ) (146 atoms): 81 s on 8 vCPUs (AMD EPYC).", "r²SCAN+rVV10 relaxation in our DFT code, with the learned potential PET-MAD choosing the steps, 7 runs (144 to 148 atoms): 55 to 386 s each on 16 vCPUs (AMD EPYC, Intel Xeon).", "r²SCAN+rVV10 single point in our DFT code, with a search for lower electronic states, 10 runs (144 to 146 atoms): 187 to 431 s each on 16 vCPUs (AMD EPYC, Intel Xeon).", "search for the step's paths with the learned potential PET-MAD and D3(BJ) (146 atoms): 993 s on 16 vCPUs (AMD EPYC).", "r²SCAN+rVV10 search for saddles and their ends in our DFT code, with the learned potential PET-MAD choosing the steps (146 atoms): 6,559 s on 16 vCPUs (AMD EPYC).", "r²SCAN+rVV10 relaxation of a molecule in our DFT code, with the learned potential PET-MAD choosing the steps (2 atoms): 12 s on 8 vCPUs (AMD EPYC).", "r²SCAN+rVV10 single point of a molecule in our DFT code, with a search for lower electronic states (2 atoms): 15 s on 8 vCPUs (AMD EPYC).", "rev-vdW-DF2 single point of a molecule in our DFT code, with a search for lower electronic states (2 atoms): 25 s on 8 vCPUs (Intel Xeon).", "RPBE single point of a molecule in our DFT code, with a search for lower electronic states (2 atoms): 10 s on 8 vCPUs (Intel Xeon).", "HSE06-D3(BJ) single point of a molecule in our DFT code, with a search for lower electronic states (2 atoms): 27 s on 8 vCPUs (Intel Xeon).", "rev-vdW-DF2 single point in our DFT code, with a search for lower electronic states (146 atoms): 118 s on 16 vCPUs (AMD EPYC).", "RPBE single point in our DFT code, with a search for lower electronic states (146 atoms): 116 s on 16 vCPUs (AMD EPYC).", "HSE06-D3(BJ) single point in our DFT code, with a search for lower electronic states (146 atoms): 547 s on 16 vCPUs (AMD EPYC).", "rev-vdW-DF2 single points on 3 structures in our DFT code, with a search for lower electronic states (146 atoms): 371 s on 16 vCPUs (AMD EPYC).", "RPBE single points on 3 structures in our DFT code, with a search for lower electronic states (146 atoms): 745 s on 16 vCPUs (Intel Xeon).", "HSE06-D3(BJ) single points on 3 structures in our DFT code, with a search for lower electronic states (146 atoms): 2,726 s on 16 vCPUs (Intel Xeon).", "r²SCAN+rVV10 force constants by finite differences in our DFT code, 4 runs (144 to 146 atoms): 764 to 7,380 s each on 16 vCPUs (AMD EPYC, Intel Xeon).", "r²SCAN+rVV10 force constants by finite differences in our DFT code (2 atoms): 31 s on 8 vCPUs (AMD EPYC)."]}